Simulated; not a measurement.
{"formula": "Sc4SbS3", "space_group": "P6_3/mmc", "property": "surface energy and work function", "of": {"face": "(1 0 -1 2)", "termination": "Sb, with half a plane of Sc at 0.58 Å, ScS at 1.24 Å, half a plane of Sc at 1.53 Å, Sc at 1.96 Å and S at 2.32 Å beneath it as cut"}, "method": {"name": "r²SCAN on a slab", "program": "dft", "known_error": "In our r²SCAN tests, work functions were 0.2 eV too low on average and up to 0.7 (37 faces of 16 crystals), and five elements' mean surface energies within 21% of measurement; compounds' are untested."}, "notes": ["The surface stress is rough: in our test on one face of a metal, it went from 0.8 to 1.9 N/m with the mesh and the thickness.", "The cut isn't flat, but goes round some atoms.", "The cut breaks 14.3 Sc–S (2.61 to 2.64 Å), 6.1 Sc–Sc (3.62 Å) and 4.1 Sc–Sb (2.89 Å) bonds per nm², for the two new faces together.", "The slab is bare and stoichiometric. A learned potential (PET-OMat) chose its cut and starting positions, from which r²SCAN relaxed it. A reconstruction may have been missed, and no other thickness was tried.", "The values leave out spin–orbit coupling."], "values": {"surface_energy_J_per_m2": 0.89, "work_function_eV": 3.65, "tensile_surface_stress_averaged_over_directions_N_per_m": 0.7, "outer_atoms_move_out_from_slab_middle_A": {"Sb": 0.24}}, "structure": {"cell": {"a": 3.768, "c": 25.195}, "sites": [["Sc", "4e", 0, 0, 0.1745], ["Sc", "4f", "1/3", "2/3", 0.0597], ["Sb", "2c", "1/3", "2/3", 0.25], ["S", "2a", 0, 0, 0], ["S", "4f", "1/3", "2/3", 0.6173]], "relaxed_in": "r²SCAN", "starting_structure": "a calculated one from the Alexandria database", "slab": {"atoms": 64, "thickness_A": 12.6, "surface_cell": {"a": 3.77, "b": 26.03, "gamma": 90.0}}}, "ground_state": {"method": "r²SCAN", "program": "dft", "energy_above_hull_meV_per_atom": 38, "magnetic_order": "none"}, "run_times": {"this_property": ["The learned potential PET-OMat, first guess at the structure, which DFT may not use (16 atoms): 10 s on 4 vCPUs (AMD EPYC).", "The learned potential PET-OMat, screening and relaxations of candidate slabs, 4 runs: from 44 s (at most 112 atoms, 1 face) to 2.3 min (at most 112 atoms, 13 faces) on 16 vCPUs, summing to 5.9 min.", "r²SCAN relaxation in a fixed cell, 2 runs (64 atoms, 20 k-points, cell with vacuum): 91 s (5 steps) and 4.8 min (7 steps) on 16 vCPUs (AMD EPYC).", "r²SCAN single point, 2 runs (64 atoms, 45 k-points, cell with vacuum): 5 to 9 s each on one H100 GPU.", "r²SCAN single point, 2 runs (16 atoms, 945 k-points): 2.4 to 3.3 min each on 4 vCPUs.", "r²SCAN relaxation in a fixed cell, 2 runs (64 atoms, 20 k-points, cell with vacuum): 97 s (6 steps) and 4.7 min (7 steps) on 16 vCPUs (AMD EPYC).", "r²SCAN single point, 3 runs: from 50 s (16 atoms, 900 k-points) to 4.1 min (64 atoms, 45 k-points, cell with vacuum) on 16 vCPUs (AMD EPYC), summing to 7.1 min.", "Together these used 7.2 vCPU-hours and 15 s of an H100.", "These runs were for 4 cuts of its faces together."]}}